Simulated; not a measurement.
{"property": "binding of a point defect to a dislocation", "host": "AlSb", "host_structure": "zinc-blende", "dislocation": "90° Shockley partial", "burgers_vector": "1/6⟨112⟩, 2.52 Å long", "line": "⟨110⟩", "glide_plane": "{111}", "core": "Al core", "form": "glide set, with the double-period reconstruction", "defect": "Ga in place of Al", "series": ["Substitutes for Al, and its vacancy, at the 90° Shockley partial (Al core; double period) in AlSb, by defect", "Ga in place of Al at the dislocations of AlSb, by dislocation"], "definition": "The defect's energy in the perfect crystal less that at its best place found at the core, each over the same cell without it, so that a positive value means attraction. The defect is defined by the atoms added and removed, and may take any shape. The main value has the Fermi level at the middle of each method's own gap, and on each side the charge that HSE06 makes stable there, among those found. The cores' own bands keep their filling.", "cell": "A periodic cell of 576 atoms, 17.5 Å long along the line, has two straight dislocations of opposite sign, joined by a ribbon of intrinsic stacking fault. Each lies 21 Å from the nearest other, and the cell was strained to cancel its mean stress, except along the line. The two cores are chemically unlike, and can carry opposite charges, which shifts each one's electrostatic potential. One dislocation takes the defect.", "method": "Plane-wave PAW DFT in our DFT code, at 0 K, with no vibrations or spin–orbit coupling. Every run has a cutoff of 330 eV (the middle of its fade, and below the program's default for many elements), with our DFT code's larger frozen core for Sb, and Gaussian smearing of 0.01 eV. r²SCAN relaxed the structures, at its own lattice. The values in HSE06 and a dielectric-dependent r²SCAN hybrid (9.7% exact exchange, which is 1/ε∞ in r²SCAN) are single points on those. Each supercell's energy follows our DFT code's search for lower electronic states, magnetic ones included. The reference is a perfect supercell of 576 atoms with the same length along the line. Forces are under 0.02 eV/Å, at the k-point (¼, ¼, ¼). Charged cells have Kumagai and Oba's correction, with r²SCAN's static permittivity (a mean of 11.6), and the two cells are aligned by the potential at the atoms farthest from the cores. A charge counts only where our own test finds its carriers bound to the defect, and not spread through the cell or along a core. A carrier that only a hybrid's own relaxation would trap is missed.", "search": "At the core the learned potential PET-MAD made 64 relaxations, from unlike sites and from random leaps. At each charge of the main search another learned potential relaxed 44 starts. DFT relaxed 25 structures: the lowest of those and some sites picked for their strain or bonding, and at other charges its own lowest and some with a bond opened. The perfect crystal was searched likewise, with 5 in DFT.", "known_errors": "This kind of calculation missed its small check against measurements. In Si, r²SCAN binds neutral O 44% and neutral B 90% more strongly than measured, and neutral Au 53% more weakly, though measurements average over sites. A weaker check of sites, mostly against images of nitride alloys, passed with 9 of 10: in eight cases in GaN, AlN and diamond (four from one experiment) r²SCAN puts the solute on the observed side of the core, as its size alone would, and in GaN it picks the dislocation that gathers more Al, but not the one that gathers more Mg. Binding energies in other hosts, and the charge levels, are unchecked. In 15 repeats, a cell with 1.8 times the atoms changed r²SCAN's binding by 0.025 eV (3%) on average, and by up to 0.08 eV (20%) for a charged dopant in GaAs. In 5, a longer line changed it by 0.016 eV (1%) on average. In 29 random cases, two searches from different seeds, one twice as wide and neither with exchanges of atoms, gave main values within 0.05 eV in 25. For a vacancy and an interstitial in SiC they differed by 0.6 and 0.7 eV (19 and 66%). In 6 cases the energy at some charge differed by over 0.1 eV, so the other charges and the levels are less sure. On 67 bindings in 14 semiconductors, r²SCAN in VASP differed by 0.024 eV (2%) on average, and at most by 0.18 eV (43%), for Cu in InP. That leaves out five in which VASP ended in another spin state, and those in which it gave no value. In 58 tests of r²SCAN, PBEsol and RPBE on small cells, these settings gave forces within 0.5% of those at 600 eV with the default cores.", "charge": {"at_the_core": 0, "in_the_perfect_crystal": 0}, "binding_energy_eV": {"r²SCAN": 0.23, "HSE06": 0.19, "dielectric-dependent r²SCAN hybrid": 0.22}, "agreement": "All find attraction. They span 0.04 eV, or 19% of their mean size.", "by_charge": {"+3": {"r²SCAN at the core": "1 Al + 3 Sb at 2.54–2.87 Å, 1.0 μB, but not stable while the clean core is neutral, so the core itself may hold these carriers", "r²SCAN in the perfect crystal": "not calculated"}, "+2": {"r²SCAN at the core": "1 Al + 3 Sb at 2.54–2.89 Å, 0.0 μB, but not stable while the clean core is neutral, so the core itself may hold these carriers", "r²SCAN in the perfect crystal": "leaves holes in a band"}, "+1": {"r²SCAN at the core": "1 Al + 3 Sb at 2.54–2.75 Å, 1.0 μB, but not stable while the clean core is neutral, so the core itself may hold these carriers", "r²SCAN in the perfect crystal": "not calculated"}, "0": {"r²SCAN at the core": "1 Al + 3 Sb at 2.54–2.75 Å, 0.0 μB", "r²SCAN in the perfect crystal": "4 Sb at 2.67 Å, 0.0 μB", "binding_eV": {"r²SCAN": 0.23, "HSE06": 0.19}}, "−1": {"r²SCAN at the core": "not calculated", "r²SCAN in the perfect crystal": "leaves electrons in a band"}, "−2": {"r²SCAN at the core": "changes the other dislocation's bonds, probably by passing carriers to it", "r²SCAN in the perfect crystal": "3 Sb + 3 Al at 2.73–3.02 Å, 0.0 μB, and metastable, as freeing carriers to a band gains 0.71 eV"}}, "charge_levels": {"about": "Transitions between the charges that count, in eV above the perfect crystal's valence edge, so with no shallow, hydrogen-like ones. HSE06 has only the charges that r²SCAN makes stable, or nearly so, in or near its gap, at the core or in the crystal. The core's are given only within the window in which the clean core stays neutral, as judged by the clean array's bands and by opening a bond to trap two carriers.", "r²SCAN": {"crystal's_gap": 1.52, "in_the_perfect_crystal": "none found", "window": [0.31, 0.85], "at_the_core": "none found", "binding_eV_with_the_Fermi_level_at_the_window's_ends": [0.23, 0.23]}, "HSE06": {"crystal's_gap": 1.79, "in_the_perfect_crystal": "none found", "window": [0.37, 1.15], "at_the_core": "none found", "binding_eV_with_the_Fermi_level_at_the_window's_ends": [0.2, 0.19]}}, "by_place": {"about": "r²SCAN's binding at each unlike place that it relaxed, with the charge 0 there and in the perfect crystal. It leaves out 1 where the defect didn't hold that charge or the other dislocation changed, which may be lower.", "columns": ["x from the core's middle (Å)", "y", "the clean site's volume (% over the crystal's)", "nearest atoms", "binding (eV)"], "rows": [[3.0, 0.3, 1.4, "1 Al + 3 Sb at 2.54–2.75 Å", 0.23], [-3.1, 0.3, 0.2, "1 Al + 3 Sb at 2.54–2.75 Å", 0.23], [-0.9, 0.3, -2.8, "1 Al + 3 Sb at 2.53–2.75 Å", 0.2], [2.4, 3.8, -5.2, "4 Sb at 2.62–2.66 Å", 0.03], [10.1, -10.6, 0.0, "4 Sb at 2.66–2.67 Å", 0.0, "between the dislocations"], [-0.2, -3.4, 5.9, "4 Sb at 2.69–2.76 Å", -0.03]]}, "structures_in_r²SCAN": {"about": "Of the main states. Atoms are given in Å from the guest, with z along the line, and at the core y normal to {111}. The crystal's nearest neighbours are 2.68 Å apart. A Löwdin charge depends on its basis, and suits only a comparison of the two places.", "clean_core": {"period_ang": 8.74, "in_8.74_ang_of_line": {"rings_of_3_4_5_or_7_atoms": {"5": 4, "7": 8}, "atoms_without_their_four_usual_neighbours": {"Al bonded to 1 Al and 3 Sb": 4}}, "shortest_and_longest_bonds_ang": {"Al–Sb": [2.62, 2.8], "Al–Al": [2.6, 2.6]}, "least_and_greatest_bond_angle_deg": [91, 136]}, "at_the_core": {"ang_from_the_core's_middle": 3.1, "side": "level with its middle", "clean_site's_Voronoi_volume_percent_over_the_crystal's": 1.4, "clean_site's_neighbours": {"Al": 1, "Sb": 3}, "electron's_potential_energy_at_the_clean_site_over_the_far_atoms'_eV": 0.83, "nearest_atoms": "1 Al + 3 Sb at 2.54–2.75 Å", "ang_off_its_site": 0.08, "host_atoms_that_moved_over_0.3_bonds": 0, "Lowdin_charge_e": -0.24, "moment_added_to_the_cell_muB": 0.0, "atoms": ["Ga 0.00 0.00 0.00", "Al -2.31 -0.01 1.06", "Sb 0.61 2.57 -0.33", "Sb 1.51 -1.10 1.91", "Sb 1.17 -1.01 -2.27", "Al -0.63 3.49 1.81", "Al 0.26 -0.23 4.08", "Sb -3.87 -1.10 -0.79", "Al 0.95 -3.72 1.82", "Al -0.61 3.36 -2.55", "Sb -3.07 2.51 1.72", "Sb -2.24 -1.07 3.59", "Al 4.01 -0.22 1.88", "Al 3.79 -0.21 -2.44", "Al 0.90 -3.69 -2.46", "Al 3.10 3.41 -0.33", "Al 0.25 -0.24 -4.65", "Sb 0.53 2.45 3.98", "Sb -3.11 2.50 -2.64"]}, "in_the_perfect_crystal": {"nearest_atoms": "4 Sb at 2.67 Å", "ang_off_its_site": 0.0, "host_atoms_that_moved_over_0.3_bonds": 0, "Lowdin_charge_e": -0.16, "moment_added_to_the_cell_muB": 0.0, "relaxation_volume_from_the_cell's_pressure_ang3": -1.2, "atoms": ["Ga 0.00 0.00 0.00", "Sb 0.00 2.67 0.00", "Sb 1.26 -0.89 2.18", "Sb 1.26 -0.89 -2.18", "Sb -2.51 -0.89 0.00", "Al 3.78 0.00 2.18", "Al 2.52 3.56 0.00", "Al 3.78 0.00 -2.18", "Al -1.26 3.56 2.18", "Al -3.78 0.00 2.18", "Al 0.00 0.00 4.36", "Al -1.26 3.56 -2.18", "Al 1.26 -3.57 2.18", "Al 1.26 -3.57 -2.18", "Al 0.00 0.00 -4.37", "Al -3.78 0.00 -2.18", "Al -2.52 -3.57 0.00"]}}, "run_times": ["r²SCAN relaxation of the host alone in the dipole's cell, with a search for lower electronic states, in our DFT code (576 atoms): 659 s on 32 vCPUs (AMD EPYC).", "a search of a defect's sites and shapes, with the learned potential PET-MAD, 2 runs (576 atoms): 168 to 171 s each on 16 vCPUs (AMD EPYC).", "r²SCAN relaxation of the defect in the dipole's cell, with a search for lower electronic states, in our DFT code, 25 runs (576 atoms): 35 to 146 s each on one H100.", "relaxations with a learned potential, and not DFT, 9 runs (576 atoms): 2 to 8 s each on one shared H100.", "r²SCAN relaxation of the host after the guest has left, in the dipole's cell, with a search for lower electronic states, in our DFT code, 2 runs (576 atoms): 54 to 58 s each on one H100.", "HSE06 single point of the defect in the dipole's cell, with a search for lower electronic states, in our DFT code, 5 runs (576 atoms): 66 to 72 s each on one H100.", "HSE06 single point of the host alone in the dipole's cell, with a search for lower electronic states, in our DFT code (576 atoms): 63 s on one H100.", "r²SCAN relaxation of carriers that the clean core traps, in the dipole's cell, with a search for lower electronic states, in our DFT code, 2 runs (576 atoms): 35 to 84 s each on one H100.", "HSE06 single point of carriers that the clean core traps, in the dipole's cell, with a search for lower electronic states, in our DFT code (576 atoms): 69 s on one H100.", "dielectric-dependent r²SCAN hybrid single point of the defect in the dipole's cell, with a search for lower electronic states, in our DFT code (576 atoms): 98 s on one H100.", "dielectric-dependent r²SCAN hybrid single point of the host alone in the dipole's cell, with a search for lower electronic states, in our DFT code (576 atoms): 90 s on one H100.", "r²SCAN relaxation of the host alone in the perfect supercell, with a search for lower electronic states, in our DFT code (576 atoms): 31 s on one H100.", "r²SCAN relaxation of the defect in the perfect supercell, with a search for lower electronic states, in our DFT code, 5 runs (576 atoms): 35 to 71 s each on one H100.", "HSE06 single point of the defect in the perfect supercell, with a search for lower electronic states, in our DFT code (576 atoms): 65 s on one H100.", "HSE06 single point of the host alone in the perfect supercell, with a search for lower electronic states, in our DFT code (576 atoms): 67 s on one H100.", "dielectric-dependent r²SCAN hybrid single point of the defect in the perfect supercell, with a search for lower electronic states, in our DFT code (576 atoms): 96 s on one H100.", "dielectric-dependent r²SCAN hybrid single point of the host alone in the perfect supercell, with a search for lower electronic states, in our DFT code (576 atoms): 93 s on one H100."]}